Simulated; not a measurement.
{"formula": "Cs3NaCr2Cl9", "space_group": "P-3m1", "property": "refractive index and optical absorption", "method": {"name": "r²SCAN+U+rVV10 by independent particles, moved to HSE06's gap, without excitons, local fields, phonons or spin–orbit coupling", "program": "dft", "known_error": "We have no test on magnets, and in our tests on 54 other crystals with direct gaps over 1.2 eV, it missed the refractive index measured below the gap by 3% on average."}, "notes": ["In a magnet one shift for all transitions is crude, and those within an ion's own shell, which colour many such crystals, are missing. Its magnetic order, with its orbitals, has less symmetry than the given structure, and so adds to any difference between polarisations. Domains, or warmth, would average that part out.", "HSE06 can hold up moments and open a false gap in a compound that is really a metal, as many with one d electron or a mixed valence are.", "The onsets share the error of HSE06's gap. In our tests on 44 magnetic insulators of 3d metals, HSE06 missed the measured gap, mostly an edge of absorption, by 0.7 eV on average, and was usually too wide.", "The remaining notes are on the crystal's structure and ground state.", "In our tests on five chlorides and bromides, the gap in r²SCAN with a U was up to 1.5 eV too narrow.", "r²SCAN+U+rVV10 can choose the wrong magnetic order, or give one to a crystal that really has none."], "caution": "Some of these results are doubtful; see the notes after them.", "values": {"refractive_index_at_long_wavelengths": 2.61, "electronic_permittivity": 6.84, "refractive_index_at_589_nm": 1.57, "refractive_index_at_589_nm_by_polarisation": {"across c": 1.59, "along c": 1.54}, "birefringence_at_long_wavelengths": 1.494, "birefringence_at_589_nm": 0.785, "abbe_number": null, "onset_of_direct_absorption_at_1_per_μm_eV": 0.5, "onset_above_band_gap_eV": 0.01, "onset_of_direct_absorption_at_10_per_μm_eV": 0.67, "direct_absorption_at_589_nm_per_μm": 0.6, "efficiency_of_an_ideal_solar_cell_0.5_μm_thick_by_direct_absorption_percent": 12.5}, "structure": {"cell": {"a": 7.159, "c": 8.832}, "sites": [["Cs", "1a", 0, 0, 0], ["Cs", "2d", "1/3", "2/3", 0.3403], ["Na", "1b", 0, 0, 0.5], ["Cr", "2d", "1/3", "2/3", 0.8375], ["Cl", "3e", 0.5, 0, 0], ["Cl", "6i", 0.1754, 0.8246, 0.6845]], "relaxed_in": "r²SCAN+U+rVV10 (U = 1 eV on Cr)", "starting_structure": "a calculated one from the Alexandria database"}, "ground_state": {"method": "r²SCAN+U+rVV10", "program": "dft", "energy_above_hull_meV_per_atom": 23, "magnetic_order": "ferromagnetic"}, "notes_on_the_results": {"notes": ["Every transition is moved up by 0.23 eV, which makes the least direct gap 0.49 eV, as in HSE06. That is also its band gap.", "The transition across r²SCAN+U+rVV10's least direct gap, at L, is weak: its Kane energy 2|p|²/m is 0.56 eV, as a mean over polarisations (0.64 across c and 0.39 along c). No transition at that point up to 3.0 eV higher has a mean Kane energy of 1 eV.", "Some polarisation reaches 1 per μm at 0.49 eV, and at 0.71 eV all of them do, a spread of 0.23 eV. By axis, it is first reached at 0.50 eV across c and 0.51 eV along c.", "Up to 7 eV, the mean ε₂, smoothed by 0.1 eV, has peaks of 8.9 at 0.7 eV, 2.4 at 1.3 eV, 0.69 at 3.2 eV and 2.7 at 5.9 eV.", "Light of 589 nm lies above the direct gap, so the index there is the real part of a complex one, which we haven't tested and which can change fast with the wavelength. The mean index rises by 0.3224 from 656 to 486 nm, for an Abbe number of 1.8, which doesn't count, since the crystal absorbs at or near those wavelengths.", "Sunlight (AM1.5G) offers 66.8 mA/cm² above the band gap of 0.49 eV, of which a film 500 nm thick on a mirror, with no reflection at its front, absorbs 59.4. With only the radiative loss of a perfect absorber with that gap, a film's efficiency would be 12.5%.", "The order of its spins splits polarisations that the given structure makes alike, so the spread of the onsets is unsure, and the birefringence may owe something to that order.", "Where absorption is strong near so narrow a direct gap, a small error in that gap changes the index greatly, even at long wavelengths. So the index, the permittivity and any birefringence may be far off.", "The remaining notes are on the crystal's structure and ground state.", "In its magnetic order, a distortion strains the crystal by up to 0.9% and shifts atoms by up to 0.05 Å, which is averaged out in the structure that is given."]}, "run_times": {"this_property": ["HSE06 single point with band energies, 2 runs (15 atoms, 18 k-points, spin-polarised): 42 s (bands at 6 k-points) and 45 s (bands at 5 k-points) on 16 vCPUs (Intel Xeon).", "PBEsol+U single point (15 atoms, 9 k-points, spin-polarised): 8 s on 4 vCPUs (Intel Xeon).", "HSE06 single point (15 atoms, 18 k-points, spin-polarised): 41 s on 16 vCPUs (Intel Xeon).", "r²SCAN+U+rVV10 single point with independent-particle optics (15 atoms, 120 k-points, 60-point k-mesh for the optics, 148 bands, k·p interpolation between the k-points, spin-polarised): 68 s on 16 vCPUs (Intel Xeon).", "r²SCAN+U+rVV10 single point with independent-particle optics (15 atoms, 120 k-points, 1 k-point for the optics, 30 empty bands, spin-polarised): 75 s on 16 vCPUs (Intel Xeon).", "Together these used 73 vCPU-minutes."]}}